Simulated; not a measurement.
{"formula": "Sr2CuTeS5", "space_group": "Cmc2_1", "property": "band gap", "method": {"name": "HSE06, without phonons or spin–orbit coupling, but for the values that name the coupling", "program": "dft", "known_error": "We have no test on such magnets, and in our tests on 44 magnetic insulators of 3d metals HSE06 missed the measured gap by 0.7 eV on average."}, "notes": ["Whether the gap is direct is judged in the zone of the magnetic cell, which is twice as large as the crystal's primitive cell and folds its bands.", "That is with the moments along c, and is only an estimate, since a magnet's band edges may be other states in the two methods.", "The remaining notes are on the crystal's structure and ground state.", "r²SCAN can choose the wrong magnetic order, or give one to a crystal that really has none."], "caution": "The crystal's structure or ground state is in some doubt; see the notes after the results.", "values": {"band_gap_eV": 0.96, "gap_type": "indirect", "least_direct_gap_eV": 1.14, "band_gap_with_spin_orbit_eV": 0.97, "sizes_of_the_largest_moments_within_atomic_spheres_μB": {"Cu": 0.38, "S": 0.12}}, "structure": {"cell": {"a": 4.016, "b": 17.519, "c": 11.959}, "sites": [["Sr", "4a", 0, 0.1122, 0], ["Sr", "4a", 0, 0.1197, 0.3777], ["Cu", "4a", 0, 0.4734, 0.2407], ["Te", "4a", 0, 0.2081, 0.684], ["S", "4a", 0, 0.0317, 0.673], ["S", "4a", 0, 0.2882, 0.0321], ["S", "4a", 0, 0.2936, 0.3362], ["S", "4a", 0, 0.3482, 0.6875], ["S", "4a", 0, 0.4994, 0.9218]], "relaxed_in": "r²SCAN", "starting_structure": "a calculated one from the Alexandria database"}, "ground_state": {"method": "r²SCAN", "program": "dft", "energy_above_hull_meV_per_atom": 69, "band_gap_eV": 0.09, "band_gap_with_spin_orbit_eV": 0.09, "magnetic_order": "antiferromagnetic"}, "notes_on_the_results": {"notes": ["The gap with spin–orbit coupling is HSE06's, plus the 0.01 eV that the coupling adds to the gap in r²SCAN on this structure.", "The coupling changes the ground state's gap by at most a third, and on average narrows its direct gaps by under a third of the least one, so the bands are taken not to be inverted by it.", "The remaining notes are on the crystal's structure and ground state.", "Only some starts reach its moments, and DFT often gives such a metal moments that the real one lacks, so this one's may not be real.", "The ground state's band edges weren't searched for again with spin–orbit coupling, so its gap with that may be too wide."]}, "run_times": {"this_property": ["HSE06 single point with band energies, 2 runs (36 atoms, 8 k-points, spin-polarised): 1.9 min (bands at 5 k-points) and 2.0 min (bands at 7 k-points) on 32 vCPUs (AMD EPYC).", "PBEsol+U single point (36 atoms, 4 k-points, spin-polarised): 30 s on 4 vCPUs (AMD EPYC).", "HSE06 single point (36 atoms, 8 k-points, spin-polarised): 34 s on 32 vCPUs (AMD EPYC).", "Together these used 2.4 vCPU-hours."]}}